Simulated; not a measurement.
{"formula": "K3Sb4O10(BO3)", "space_group": "P-1", "property": "refractive index and optical absorption", "method": {"name": "r²SCAN by independent particles, moved to HSE06's gap, without excitons, local fields, phonons or spin–orbit coupling", "program": "dft", "known_error": "In our tests on 54 crystals with direct gaps over 1.2 eV, it missed the refractive index measured below the gap by 3% on average, while Abbe numbers were about a quarter too high, and absorption near the edge was often only half the measured."}, "notes": ["If p, d or f levels of Sb form a band edge, spin–orbit coupling mixes them, which can brighten a weak or forbidden transition, though not one that parity forbids, and can shrink the spread between polarisations.", "The onsets share the error of HSE06's gap. In our tests on 31 oxides and halides of Zn, Cd, Ga, In, Ge, Sn or Sb, HSE06's gap was nearly always narrower than the measured one, by 0.55 eV on average.", "The remaining notes are on the crystal's structure and ground state.", "The gap in r²SCAN is typically 20 to 30% too narrow, by our tests."], "structure": {"cell": {"a": 7.147, "b": 7.25, "c": 13.294, "alpha": 82.13, "beta": 79.99, "gamma": 62.93}, "sites": [["K", "2i", 0.1164, 0.0831, 0.0596], ["K", "2i", 0.2875, 0.2899, 0.8056], ["K", "2i", 0.3063, 0.2807, 0.5305], ["Sb", "2i", 0.1648, 0.7075, 0.2911], ["Sb", "2i", 0.1703, 0.2042, 0.2934], ["Sb", "2i", 0.3159, 0.8105, 0.7134], ["Sb", "2i", 0.4222, 0.4314, 0.1051], ["B", "2i", 0.1591, 0.7699, 0.5232], ["O", "2i", 0.0512, 0.1503, 0.4356], ["O", "2i", 0.0655, 0.4922, 0.3319], ["O", "2i", 0.0997, 0.7138, 0.7601], ["O", "2i", 0.1348, 0.1043, 0.6923], ["O", "2i", 0.1626, 0.6909, 0.14], ["O", "2i", 0.228, 0.6799, 0.4311], ["O", "2i", 0.2635, 0.2711, 0.15], ["O", "2i", 0.2712, 0.9164, 0.2534], ["O", "2i", 0.3224, 0.7493, 0.5729], ["O", "2i", 0.321, 0.8282, 0.8631], ["O", "2i", 0.4119, 0.4111, 0.9608], ["O", "2i", 0.4491, 0.1151, 0.34], ["O", "2i", 0.4651, 0.4846, 0.2492]], "relaxed_in": "r²SCAN", "starting_structure": "a measured one from the Crystallography Open Database"}, "values": {"refractive_index_at_long_wavelengths": 1.74, "electronic_permittivity": 3.01, "refractive_index_at_589_nm": 1.76, "refractive_index_at_589_nm_by_polarisation": {"nearly perpendicular to the ac plane": 1.75, "at 8° from a": 1.76, "nearly perpendicular to the ab plane": 1.77}, "birefringence_at_long_wavelengths": 0.018, "birefringence_at_589_nm": 0.019, "abbe_number": 42, "onset_of_direct_absorption_at_1_per_μm_eV": 4.74, "onset_above_band_gap_eV": 0.78, "onset_of_direct_absorption_at_10_per_μm_eV": 5.41, "direct_absorption_at_589_nm_per_μm": 0, "efficiency_of_an_ideal_solar_cell_0.5_μm_thick_by_direct_absorption_percent": 0.0}, "ground_state": {"method": "r²SCAN", "program": "dft", "energy_above_hull_meV_per_atom": 0, "magnetic_order": "none"}, "notes_on_the_results": {"notes": ["Every transition is moved up by 1.09 eV, which makes the least direct gap 4.07 eV, as in HSE06. The band gap in HSE06 is 3.96 eV, and without phonons nothing is absorbed between the two.", "The transition across r²SCAN's least direct gap, at Γ, is weak: its Kane energy 2|p|²/m is 0.04 eV, as a mean over polarisations. That is summed over the 2 transitions within about 0.03 eV of the lowest. The first transition at that point whose mean Kane energy is 1 eV or more lies 0.96 eV higher.", "Direct absorption that is under 1 per μm, but can still matter in a thick piece, begins at the least direct gap of 4.07 eV.", "Some polarisation reaches 1 per μm at 4.72 eV, and at 4.80 eV all of them do, a spread of 0.08 eV. The first polarisation lies at 17° from a and the last at 54° from b, 87° apart."]}, "run_times": {"this_property": ["HSE06 single point with band energies (42 atoms, 18 k-points, bands at 7 k-points): 46 s on 32 vCPUs (AMD EPYC).", "r²SCAN single point with independent-particle optics (42 atoms, 32 k-points, 8-point k-mesh for the optics, 296 bands, k·p interpolation between the k-points): 61 s on 16 vCPUs (AMD EPYC).", "r²SCAN single point with independent-particle optics (42 atoms, 32 k-points, 1 k-point for the optics, 66 empty bands): 29 s on 16 vCPUs (AMD EPYC).", "Together these used 49 vCPU-minutes."]}}